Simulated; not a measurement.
{"formula": "TlMgPS4", "space_group": "P2_1/m", "property": "electric field gradients and quadrupole couplings", "method": {"name": "r²SCAN", "program": "dft", "known_error": "In our tests on 74 crystals, 83 quadrupole couplings of various elements lay typically 10% from the measured ones, and within 25% four times in five, though small ones can be far off."}, "notes": ["The gradients are for atoms at rest. Vzz is the tensor's principal value of largest size. A coupling is the size of eQVzz/h, for the isotope's tabulated quadrupole moment Q (Stone, IAEA, INDC(NDS)-0833, 2021). A site's number counts its element's sites in the structure's order.", "Spin–orbit coupling is left out, which can move the gradients at and beside Tl. In our tests it moved some heavy elements' by next to nothing, and Bi's in Bi₂Se₃ by over half.", "We haven't compared a gradient at Tl with measurement, so the known error doesn't cover it.", "The remaining notes are on the crystal's structure and ground state.", "The gap in r²SCAN is typically 20 to 30% too narrow, by our tests.", "With spin–orbit coupling a gap in r²SCAN is usually too narrow, so it needn't be nearer the real one than the gap without."], "structure": {"cell": {"a": 6.113, "b": 6.616, "c": 8.502, "beta": 107.91}, "sites": [["Tl", "2e", 0.2362, 0.25, 0.065], ["Mg", "2e", 0.2336, 0.25, 0.5525], ["P", "2e", 0.7823, 0.25, 0.6663], ["S", "2e", 0.5653, 0.25, 0.4318], ["S", "2e", 0.594, 0.25, 0.8257], ["S", "4f", 0.0037, 0.0071, 0.7029]], "relaxed_in": "r²SCAN", "starting_structure": "a calculated one from the Alexandria database"}, "values": {"sites": {"Tl": {"Vzz_1e21_V_per_m2": 6.88, "asymmetry": 0.24}, "Mg": {"Vzz_1e21_V_per_m2": -1.16, "asymmetry": 0.77, "Vzz_axis": "at 15° to its shortest bond (to S)", "isotope": "25Mg", "quadrupole_coupling_size_MHz": 5.57, "highest_NQR_line_MHz": 1.53}, "P": {"Vzz_1e21_V_per_m2": -0.67, "asymmetry": 0.42}, "S1": {"Vzz_1e21_V_per_m2": 18.9, "asymmetry": 0.23, "isotope": "33S", "quadrupole_coupling_size_MHz": 31.7, "highest_NQR_line_MHz": 16.0}, "S2": {"Vzz_1e21_V_per_m2": 17.9, "asymmetry": 0.13, "isotope": "33S", "quadrupole_coupling_size_MHz": 30.1, "highest_NQR_line_MHz": 15.1}, "S3": {"Vzz_1e21_V_per_m2": 16.8, "asymmetry": 0.1, "isotope": "33S", "quadrupole_coupling_size_MHz": 28.3, "highest_NQR_line_MHz": 14.2}}}, "ground_state": {"method": "r²SCAN", "program": "dft", "energy_above_hull_meV_per_atom": 32, "magnetic_order": "none"}, "run_times": {"this_property": ["r²SCAN single point with electric field gradients (14 atoms, 120 k-points): 16 s on 4 vCPUs (Intel Xeon)."]}}